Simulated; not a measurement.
{"material": "amorphous Si₅₈N₄₂ at 2.800 g/cm³", "family": "covalent amorphous films", "design": {"base": "Si", "second": "N", "second_percent": 42, "third": null, "third_percent": 0, "fourth": null, "fourth_percent": 0, "packing": 101}, "nominal_atomic_percent": {"N": 42.0, "Si": 58.0}, "method": "Learned potentials (NEPs) cooled 6 melts of about 100 atoms (starting temperature 3300 to 4000 K) at 6.2 to 28 K/ps, at the design's density. Of several coolings of each, the amorphous one of lowest energy was annealed by the learned potential PET-MAD. The amorphous ones were 6 from NEP89. r²SCAN+rVV10 then relaxed each glass's atoms at 0 K. Springs hindered gas molecules from forming while it was hot, and where there is Si they also hinder any O from bonding to C or H. The density is an input. So fast a quench leaves far more dangling bonds than a real film has, and the composition may really crystallise or unmix. VASP then calculated the cells in r²SCAN+rVV10 at one k-point, without spin. A cell counts as relaxed if no force is over 0.15 eV/Å. A learned potential proposes how the ions follow a strain or a field, and directions in which it slides are pinned. That can leave one cell's modulus a fifth too high. The moduli are Voigt's averages, an upper bound. Neighbours are counted within 0.4 Å of the sum of their covalent radii but not across four-membered rings, and their means are over the atoms other than hydrogen. The mean bond length averages each kind of bond's median, and leaves out bonds to hydrogen. The formation energy is from the elements' crystals and molecules, whose runs had their own cutoff and k-meshes, with no correction. The electrons' responses are plain r²SCAN's. The spectrum is of independent electrons on a finer mesh, with the empty bands raised by HSE06's shift. The index is at 633 nm, from ε∞ in a finite field, with that spectrum's dispersion. A defect's absorption can pull a cell's index below √ε∞.", "check_against_measurements": {"summary": "Against measurements on deposited films, at their measured densities, this method's mean error, and its root-mean-square error in a change, were: Young's modulus 15% high and 31% (9 cases, and 4 with no value); index 31% high and 76% (10 cases, and 7 with no value); dielectric constant κ 4% low and 23% (13 cases, and 1 with no value). Over amorphous materials of all sorts, they were 1% high and 2% for 50 bond lengths, and 1% high and 13% for 53 coordination numbers. The index did no better than predicting no change. No formation energy or thermal conductivity was compared.", "properties": {"Young's modulus": {"bar": "missed, with an error in a change of 31%, against a bar of 22% and 143% for predicting no change", "least_change_taken_as_resolved": "37%"}, "dielectric constant κ": {"bar": "missed, with an error in a change of 23%, against a bar of 15% and 40% for predicting no change", "least_change_taken_as_resolved": "27%"}, "mean bond length": {"bar": "missed, with an error in a change of 2.7% among films, against a bar of 2% and 22% for predicting no change", "least_change_taken_as_resolved": "4%"}, "mean coordination number": {"bar": "missed, with an error in a change of 13% (15% among films), against a bar of 10% and 69% for predicting no change", "least_change_taken_as_resolved": "17%"}}, "failed": {"refractive index": "an error in a change of 76%, against a bar of 3.5% and 18% for predicting no change"}}, "density_g_per_cm3": {"mean": 2.8, "standard_error": 0.0, "cells": 6}, "youngs_modulus_gpa": {"mean": 200.875, "standard_error": 4.288, "cells": 6}, "refractive_index": {"mean": 2.874, "standard_error": 0.073, "cells": 2}, "static_dielectric_constant": {"mean": 11.196, "standard_error": 0.318, "cells": 2}, "mean_coordination": {"mean": 3.59, "standard_error": 0.009, "cells": 6}, "mean_bond_length_angstrom": {"mean": 1.928, "standard_error": 0.003, "cells": 6}, "formation_energy_ev_per_atom": {"mean": -0.645, "standard_error": 0.006, "cells": 6}, "pressure_gpa": {"mean": -0.009, "standard_error": 0.809, "cells": 6}, "reuss_lower_bound_on_youngs_modulus_gpa": 197.123, "neighbours": {"N": {"Si": {"number": 3.024, "median_distance_angstrom": 1.75}}, "Si": {"N": {"number": 2.19, "median_distance_angstrom": 1.75}, "Si": {"number": 1.81, "median_distance_angstrom": 2.358}}}, "notes_on_the_results": {"remarks": ["Cell 3 gave no response to a field. Its ε∞ was very uneven or far too large, as a level in the gap can make it, and is left out.", "Cell 4 gave no response to a field. Its gap in r²SCAN is under 0.25 eV, which is too narrow for a finite field.", "HSE06's highest filled and lowest empty levels at Γ, which may be a defect's, lie 0.77, 1.67, 0.65, 0.59 eV apart in the cells. It puts the six levels on each side of the gap 0.49 eV further apart, on average, than r²SCAN does.", "The cells' own indices are 2.799, 2.946.", "These cells' mean spectrum absorbs at the index's wavelength (α is about 60,000 cm⁻¹), so that figure is the real part."]}, "run_times": ["melt and quenches on learned NEPs in LAMMPS, and an anneal on PET-MAD-S 1.6, 6 runs (100 atoms): 3,886 to 5,588 s each on 4 vCPUs (AMD EPYC).", "r²SCAN+rVV10 relaxation in VASP, 6 runs (100 atoms): 448 to 1,775 s each on 16 vCPUs (AMD EPYC, Intel Xeon).", "r²SCAN response to a field in VASP, 3 runs (100 atoms): 1,472 to 1,981 s each on 16 vCPUs (AMD EPYC).", "r²SCAN+rVV10 force constants in VASP, 3 runs (100 atoms): 628 to 820 s each on 16 vCPUs (AMD EPYC, Intel Xeon).", "r²SCAN+rVV10 elastic constants in VASP, 6 runs (100 atoms): 889 to 2,487 s each on 16 vCPUs (AMD EPYC).", "HSE06 levels in VASP, 4 runs (100 atoms): 69 to 192 s each on 16 vCPUs (AMD EPYC, Intel Xeon).", "r²SCAN optical spectrum in VASP, 4 runs (100 atoms): 334 to 538 s each on 16 vCPUs (AMD EPYC).", "r²SCAN response to a field in VASP, with no result: 89 s on 16 vCPUs (AMD EPYC)."]}